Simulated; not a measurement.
{"formula": "Mg2VO3", "space_group": "Immm", "property": "magnetic ground state among collinear orders", "method": {"name": "r²SCAN+U (U = 1 eV on V)", "program": "dft", "known_error": "On oxides and halides with a U in our tests, it told rightly whether a magnet has a net moment or is an antiferromagnet in 158 of 184, missed measured ordered moments by 0.3 μB on average, and gave an order to 10 of 11 that really have none. Its competing phases and elements may have used one too. Put on one zero, their energies agreed within 0.13 meV per atom in nine of ten, but about one magnetic run in fifty ended in another state."}, "notes": ["The moments are spins alone, and a site's is that within a sphere whose radius is about 0.4 of its atom's shortest bond.", "In our tests on oxides, the gap in r²SCAN with a U missed measured ones by 0.5 eV on average, and was about as often too wide as too narrow."], "caution": "Some of these results are doubtful; see the notes after them.", "structure": {"cell": {"a": 2.973, "b": 4.262, "c": 9.061}, "sites": [["Mg", "4i", 0, 0, 0.3336], ["V", "2a", 0, 0, 0], ["O", "2d", 0.5, 0, 0.5], ["O", "4j", 0.5, 0, 0.1734]], "relaxed_in": "r²SCAN+U (U = 1 eV on V)", "starting_structure": "a calculated one from the Open Quantum Materials Database"}, "values": {"magnetic_order": "antiferromagnetic", "kind_of_order_is_decided_in_this_method": true, "net_moment_μB_per_formula_unit": 0.0, "site_moments_μB": {"V": [2.18, -2.18]}, "list_of_orders": [{"order": "the ground state's order (spins opposed in all of the V–V pairs at 3.01 Å and all at 4.28 Å)", "energy_meV_per_magnetic_atom": -162}, {"order": "spins opposed in all of the V–V pairs at 3.01 Å and half at 4.28 Å", "energy_meV_per_magnetic_atom": -146}, {"order": "spins opposed in all of the V–V pairs at 3.01 Å and none at 4.28 Å", "energy_meV_per_magnetic_atom": -130}, {"order": "spins opposed in half of the V–V pairs at 3.01 Å and all at 4.28 Å", "energy_meV_per_magnetic_atom": -102}, {"order": "parallel spins", "energy_meV_per_magnetic_atom": 0}]}, "ground_state": {"method": "r²SCAN+U", "program": "dft", "energy_above_hull_meV_per_atom": 5}, "notes_on_the_results": {"notes": ["By their coarse meshes of k-points, the list's energies can be several meV off.", "The lowest calculated mixture of competing phases rests on the fitted energy of V, with which that metal's compounds are usually off by 0.1 eV for each of its atoms, and seldom by over 0.3. Alloys and other metal-rich compounds of V are left out in r²SCAN+U, and one of them might lower the mixture.", "Spins are opposed in all of the V–V pairs at 2.97 Å and in all at 4.26 Å. The spins form alternating (110) layers, 2.4 Å apart. The pairs that O bridges at over 140° are V–O–V at 4.26 Å (180°), all opposed.", "This is the lowest state found from nine collinear starts. The list's distances and energies, per V, are from rougher runs with fewer k-points, on the structure relaxed from parallel spins. With the two compared states relaxed and with the full k-points, this state lies 173 meV per V below parallel spins. The list leaves out further states, from −67 up."]}}